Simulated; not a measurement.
{"formula": "Cd2PaPuO8", "space_group": "Cmmm", "property": "magnetic ground state among collinear orders", "method": {"name": "r²SCAN", "program": "dft", "known_error": "On compounds of Ce, Yb and the actinides in our tests, it told rightly whether a magnet has a net moment or is an antiferromagnet in 29 of 41, and gave moments to 30 of 43 that have no magnetic order."}, "notes": ["The moments are spins alone, and a site's is that within a sphere whose radius is about 0.4 of its atom's shortest bond.", "A label such as O2 counts that element's sites, in the structure's order.", "The values with spin–orbit coupling rest on a further run, with no atom moved and the spins started along c. All the others leave it out. A small change in an actinide's spin doesn't show that the coupling matters little.", "Few compounds of Pa have been made, so a missing competing phase is likelier than usual.", "A partly filled 5f shell has several states in r²SCAN, and a calculation can end in one that is up to 0.1 eV per atom above the lowest, with another gap and another ranking of the magnetic orders.", "The moments on plutonium are the spins alone, without the orbital moment, which opposes the spin and is usually as large or larger. The real moments on plutonium, and their order, may be quite different, or they may vanish.", "r²SCAN puts the filled 5f levels of plutonium too high and the empty ones too low, so the real gap may be much wider than r²SCAN's, as it was by 1.5 to 2 eV in our tests of three dioxides.", "With spin–orbit coupling a gap in r²SCAN is usually too narrow, so it needn't be nearer the real one than the gap without."], "caution": "Some of these results are doubtful; see the notes after them.", "structure": {"cell": {"a": 6.889, "b": 7.08, "c": 7.047}, "sites": [["Cd", "4k", 0, 0, 0.2496], ["Pa", "2b", 0.5, 0, 0], ["Pu", "2c", 0.5, 0, 0.5], ["O", "4g", 0.2081, 0, 0], ["O", "4h", 0.2239, 0, 0.5], ["O", "8n", 0, 0.3191, 0.2706]], "relaxed_in": "r²SCAN", "starting_structure": "a calculated one from the Alexandria database"}, "values": {"magnetic_order": "antiferromagnetic", "kind_of_order_is_decided_in_this_method": true, "net_moment_μB_per_formula_unit": 0.0, "site_moments_μB": {"Pu": [1.11, -1.11], "O2": [0.06, -0.06], "O3": [0.05, -0.05]}, "with_spin_orbit": {"sizes_of_spin_moments_μB": {"Pu": 1.01}}, "without_it_on_the_same_k_points": {"sizes_of_spin_moments_μB": {"Pu": 1.11}}, "list_of_orders": [{"order": "the ground state's order (spins opposed in half of the Pu–Pu pairs at 4.94 Å and all at 7.05 Å)", "energy_meV_per_magnetic_atom": -0.9}, {"order": "spins opposed in half of the Pu–Pu pairs at 4.94 Å and none at 7.05 Å", "energy_meV_per_magnetic_atom": -0.8}, {"order": "spins opposed in all of the Pu–Pu pairs at 4.94 Å and none at 7.05 Å", "energy_meV_per_magnetic_atom": -0.6}, {"order": "spins opposed in all of the Pu–Pu pairs at 4.94 Å and all at 7.05 Å", "energy_meV_per_magnetic_atom": -0.3}, {"order": "parallel spins", "energy_meV_per_magnetic_atom": 0}]}, "ground_state": {"method": "r²SCAN", "program": "dft", "energy_above_hull_meV_per_atom": 43}, "notes_on_the_results": {"notes": ["By their coarse meshes of k-points, the list's energies can be several meV off.", "The lowest orders that were compared lie within 1 meV per magnetic atom of each other, so in this method the crystal would order only below about 10 K, if at all, unless other pairs of spins couple more strongly.", "Spins are opposed in half of the Pu–Pu pairs at 4.94 Å and in all at 6.89 Å. The spins form alternating (111) layers, 4.0 Å apart.", "This is the lowest state found from seven collinear starts. The list's distances and energies, per Pu, are from rougher runs with fewer k-points, on the structure relaxed from parallel spins. With the full k-points, and relaxed only where that promised a gain, this state lies 0.8 meV per Pu below parallel spins. Relaxing this order promised next to no gain, so its structure is the one to which the parallel start relaxed. The list leaves out further states, from −0.1 up."]}}